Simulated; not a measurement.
{"formula": "Sr2Ag2Sn", "space_group": "C2/c", "property": "surface energy and work function", "of": {"face": "(0 0 1)", "termination": "half a plane of Sn, with Sr at 0.85 Å beneath it as cut"}, "method": {"name": "r²SCAN on a slab", "program": "dft", "known_error": "In our r²SCAN tests, work functions were 0.2 eV too low on average and up to 0.7 (37 faces of 16 crystals), and five elements' mean surface energies within 21% of measurement; compounds' are untested."}, "notes": ["The surface stress is rough: in our test on one face of a metal, it went from 0.8 to 1.9 N/m with the mesh and the thickness.", "The cut leaves half of one plane on each side, and a face that ends in a whole plane can have very different values.", "The cut breaks 12.4 Sr–Ag (3.38 to 3.39 Å), 12.4 Sr–Sn (3.53 to 3.77 Å), 9.3 Sr–Sr (3.86 to 4.04 Å) and 6.2 Ag–Sn (2.94 to 2.99 Å) bonds per nm², for the two new faces together.", "The slab is bare and stoichiometric. A learned potential (PET-OMat) chose its cut and starting positions, from which r²SCAN relaxed it. A reconstruction may have been missed, and no other thickness was tried.", "The values leave out spin–orbit coupling."], "values": {"surface_energy_J_per_m2": 0.84, "work_function_eV": 3.12, "tensile_surface_stress_averaged_over_directions_N_per_m": 0.7, "outer_atoms_move_out_from_slab_middle_A": {"Sn": -0.32}}, "structure": {"cell": {"a": 10.635, "b": 6.08, "c": 8.901, "beta": 104.94}, "sites": [["Sr", "8f", 0.1506, 0.1449, 0.1507], ["Ag", "8f", 0.1357, 0.3661, 0.4955], ["Sn", "4e", 0, 0.6692, 0.25]], "relaxed_in": "r²SCAN", "starting_structure": "a calculated one from the Open Quantum Materials Database", "slab": {"atoms": 40, "thickness_A": 17.2, "surface_cell": {"a": 6.08, "b": 10.64, "gamma": 90.0}}}, "ground_state": {"method": "r²SCAN", "program": "dft", "energy_above_hull_meV_per_atom": 10, "magnetic_order": "none"}, "notes_on_the_results": {"notes": ["Another cut of this face gives 0.72 J/m², as the mean of its two sides.", "Another cut of this face gives 0.8 J/m², as the mean of its two sides."]}, "run_times": {"this_property": ["The learned potential PET-OMat, first guess at the structure, which DFT may not use (10 atoms): 8 s on 4 vCPUs (AMD EPYC).", "The learned potential PET-OMat, screening and relaxations of candidate slabs, 3 runs (at most 112 atoms): from 34 s (1 face) to 4.6 min (15 faces) on 16 vCPUs, summing to 6.2 min.", "r²SCAN relaxation in a fixed cell, 6 runs (cell with vacuum): from 70 s (20 atoms, 36 k-points, 4 steps) to 3.3 min (40 atoms, 24 k-points, 5 steps) on 16 vCPUs (Intel Xeon), summing to 14 min.", "r²SCAN single point, 10 runs: from 35 s (10 atoms, 648 k-points) to 3.6 min (40 atoms, 54 k-points, cell with vacuum) on 16 vCPUs, summing to 18 min.", "Together these used 10 vCPU-hours.", "These runs were for 6 cuts of its faces together."]}}